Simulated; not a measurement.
{"formula": "TiAtCl2", "space_group": "Amm2", "property": "band gap", "method": {"name": "HSE06, without phonons or spin–orbit coupling, but for the values that name the coupling", "program": "dft", "known_error": "In our tests on 44 magnetic insulators of 3d metals, HSE06 missed the measured gap, mostly an edge of absorption, by 0.7 eV on average, and was usually too wide."}, "notes": ["Whether the gap is direct is judged in the zone of the magnetic cell, which is twice as large as the crystal's primitive cell and folds its bands.", "HSE06 can hold up moments and open a false gap in a compound that is really a metal, as many with one d electron or a mixed valence are.", "That is with the moments along c, and is only an estimate, since a magnet's band edges may be other states in the two methods.", "The remaining notes are on the crystal's structure and ground state.", "Nearly all the compounds of At from which the hull is built are copies of like elements' compounds, so a missing competing phase is likelier than usual.", "Spin–orbit coupling, left out unless a result names it, is strong in At. In our r²SCAN tests it raised four astatides' formation energies by 0.2 eV per At atom, lowered KAtF₄'s by as much, and narrowed the astatides' gaps by up to 0.9 eV.", "r²SCAN+U+rVV10 can choose the wrong magnetic order, or give one to a crystal that really has none.", "A U can give moments to a compound with one d electron that really has none, as it does the metal SrVO₃, and VO₂, whose ions really pair."], "values": {"band_gap_eV": 2.29, "gap_type": "indirect, but nearly direct", "least_direct_gap_eV": 2.31, "band_gap_with_spin_orbit_eV": 2.06, "sizes_of_the_largest_moments_within_atomic_spheres_μB": {"Ti": 0.75}}, "structure": {"cell": {"a": 6.134, "b": 12.613, "c": 6.55}, "sites": [["Ti", "4c", 0.257, 0, 0], ["At", "4d", 0, 0.163, 0.1942], ["Cl", "2a", 0, 0, 0.7162], ["Cl", "2b", 0.5, 0, 0.2917], ["Cl", "4e", 0.5, 0.1309, 0.8422]], "relaxed_in": "r²SCAN+U+rVV10 (U = 1.4 eV on Ti)", "starting_structure": "a guess, made by putting other elements into another crystal's structure, with its cell estimated from like compounds, by learned potentials and a fit to DFT's volumes"}, "ground_state": {"method": "r²SCAN+U+rVV10", "program": "dft", "energy_above_hull_meV_per_atom": 0, "band_gap_eV": 1.5, "band_gap_with_spin_orbit_eV": 1.27, "magnetic_order": "antiferromagnetic"}, "notes_on_the_results": {"notes": ["The gap with spin–orbit coupling is HSE06's, less the 0.23 eV that the coupling takes from the gap in r²SCAN+U+rVV10 on this structure."]}, "run_times": {"this_property": ["HSE06 single point with band energies (16 atoms, 18 k-points, bands at 9 k-points, spin-polarised): 4.9 min on 16 vCPUs (Intel Xeon)."]}}